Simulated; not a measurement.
{"formula": "ZnFeP2O7", "space_group": "P-1", "property": "Bader charges", "method": {"name": "r²SCAN+U (U = 2.5 eV on Fe), with Bader's analysis of the density", "program": "our DFT code", "known_error": "In our tests on over 100 crystals, our DFT code's and VASP's mean charges of an element differed by 0.01 e in the median, and by about 0.3 e at most, in perchlorates, where our DFT code's match a calculation with all the electrons."}, "notes": ["Sites are numbered by element in the order of the structure's list, and are given only where an element's atoms differ by 0.05 e or more.", "A Bader charge is not an oxidation state: in a salt it's usually smaller, and in an alloy it also counts how the atoms share the space.", "Our own script averages the atoms' charges, and gives any maximum of the density on a bond between two like atoms of a non-metal or metalloid to those atoms.", "The remaining notes are on the crystal's structure and ground state.", "In our tests on oxides, the gap in r²SCAN with a U missed measured ones by 0.5 eV on average, and was about as often too wide as too narrow.", "r²SCAN+U can choose the wrong magnetic order, or give one to a crystal that really has none."], "structure": {"cell": {"a": 5.554, "b": 6.318, "c": 7.366, "alpha": 82.27, "beta": 86.44, "gamma": 72.38}, "sites": [["Zn", "2i", 0.1776, 0.3455, 0.3446], ["Fe", "2i", 0.2337, 0.8444, 0.8056], ["P", "2i", 0.2795, 0.8024, 0.3898], ["P", "2i", 0.3032, 0.3177, 0.9081], ["O", "2i", 0.1158, 0.6456, 0.4275], ["O", "2i", 0.1239, 0.0431, 0.3315], ["O", "2i", 0.1387, 0.5509, 0.8333], ["O", "2i", 0.1829, 0.1367, 0.8935], ["O", "2i", 0.3958, 0.3124, 0.0997], ["O", "2i", 0.4443, 0.7232, 0.2148], ["O", "2i", 0.4481, 0.7839, 0.5509]], "relaxed_in": "r²SCAN+U (U = 2.5 eV on Fe)", "starting_structure": "a calculated one from the Materials Project"}, "values": {"mean_charges_e": {"Zn": 1.47, "Fe": 1.54, "P": 3.9, "O": -1.54}, "charges_of_unlike_sites_e": {"O1": -1.51, "O2": -1.53, "O3": -1.53, "O4": -1.54, "O5": -1.53, "O6": -1.63, "O7": -1.54}, "mean_basin_volumes_Å3": {"Zn": 9.1, "Fe": 10.8, "P": 2.7, "O": 13.8}}, "ground_state": {"method": "r²SCAN+U", "program": "our DFT code", "energy_above_hull_meV_per_atom": 6, "magnetic_order": "antiferromagnetic"}, "run_times": {"this_property": ["Our DFT code, r²SCAN+U single point with Bader charges (44 atoms, 90 k-points, spin-polarised): 2.4 min on 16 vCPUs (AMD EPYC)."]}}